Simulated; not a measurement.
{"formula": "SrAg2", "space_group": "P6/mmm", "property": "Bader charges", "method": {"name": "r²SCAN, with Bader's analysis of the density", "program": "our DFT code", "known_error": "In our tests on over 100 crystals, our DFT code's and VASP's mean charges of an element differed by 0.01 e in the median, and by about 0.3 e at most, in perchlorates, where our DFT code's match a calculation with all the electrons."}, "notes": ["A Bader charge is not an oxidation state: in a salt it's usually smaller, and in an alloy it also counts how the atoms share the space.", "Our own script averages the atoms' charges, and gives any maximum of the density on a bond between two like atoms of a non-metal or metalloid to those atoms.", "Electrons between the atoms, as in an electride, count as an atom's unless the density has a maximum there."], "values": {"mean_charges_e": {"Sr": 1.4, "Ag": -0.7}, "mean_basin_volumes_Å3": {"Sr": 20.6, "Ag": 29.6}}, "structure": {"cell": {"a": 4.76, "c": 4.073}, "sites": [["Sr", "1a", 0, 0, 0], ["Ag", "2d", "1/3", "2/3", 0.5]], "relaxed_in": "r²SCAN", "starting_structure": "a calculated one from the Alexandria database"}, "ground_state": {"method": "r²SCAN", "program": "our DFT code", "energy_above_hull_meV_per_atom": 15, "magnetic_order": "none"}, "notes_on_the_results": {"notes": ["The remaining notes are on the crystal's structure and ground state.", "The crystal lies 15 meV per atom above another structure of this formula, a measured one (COD 1509720) in space group Imma."]}, "run_times": {"this_property": ["Our DFT code, r²SCAN single point with Bader charges (3 atoms, 3,136 k-points): 11 s on 4 vCPUs (AMD EPYC)."]}}